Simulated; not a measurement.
{"formula": "Ag3GeSe2S2", "space_group": "C2", "property": "plasma frequency and Fermi velocity", "method": {"name": "r²SCAN", "program": "The DFT code and BoltzTraP2 26.3.1", "known_error": "In our tests on 28 metals, its plasma frequencies missed the measured ones by 13% in the median and were mostly too high, most of all in the magnets Fe and FeSn, at 1.7 and 2.6 times the measured."}, "notes": ["BoltzTraP2 interpolated the bands from 282 irreducible k-points. The sums over the Fermi surface are at 300 K, without spin–orbit coupling. The plasma frequency is Drude's, unscreened. All electrons are taken to have one mean free path λ, which isn't calculated. Correlations that make electrons heavier are left out."], "structure": {"cell": {"a": 12.798, "b": 5.774, "c": 5.809, "beta": 116.85}, "sites": [["Ag", "2a", 0, 0, 0], ["Ag", "4c", 0.2494, 0.0049, 0.7186], ["Ge", "2b", 0, 0.5158, 0.5], ["Se", "4c", 0.1225, 0.2771, 0.8528], ["S", "4c", 0.1118, 0.7356, 0.3826]], "relaxed_in": "r²SCAN", "starting_structure": "a calculated one from the Open Quantum Materials Database"}, "values": {"plasma_frequency_eV": 2.19, "rms_fermi_velocity_1e5_m_per_s": 2.13, "resistivity_times_mean_free_path_1e-16_ohm_m2": 23.6, "lowest_plasma_frequency_eV": 2.09, "highest_plasma_frequency_eV": 2.27, "resistivity_times_mean_free_path_along_best_axis_1e-16_ohm_m2": 20.9, "resistivity_times_mean_free_path_along_worst_axis_1e-16_ohm_m2": 28.9}, "ground_state": {"method": "r²SCAN", "program": "dft", "energy_above_hull_meV_per_atom": 41, "magnetic_order": "none"}, "notes_on_the_results": {"notes": ["The plasma frequency is 2.27 eV along b, 2.21 at 20° from [10−1] and 2.09 at 24° from [101], with a root mean square of 2.19. On their own k-mesh, these sums have 0.97 states per eV and atom at the Fermi level.", "The resistivity times λ is 20.9 × 10⁻¹⁶ Ω m² along b, 22.2 at 11° from c and 28.9 at 11° from the normal to the bc plane, with a harmonic mean of 23.6."]}, "run_times": {"this_property": ["r²SCAN single point with band energies, 3 runs (8 atoms, 240 k-points): from 17 s (bands at 112 k-points) to 33 s (bands at 320 k-points) on 16 vCPUs (AMD EPYC), summing to 73 s.", "BoltzTraP2, band interpolation and Boltzmann transport, 2 runs (8 atoms, 3 bands): 3 s (112 irreducible k-points) and 3 s (282 irreducible k-points) on 4 vCPUs (AMD EPYC).", "Together these used 20 vCPU-minutes."]}}